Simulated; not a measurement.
{"formula": "Co3Ni2Pt2", "space_group": "C2/m", "property": "orbital make-up of the electronic states", "method": {"name": "r²SCAN, with Löwdin's projections of the states", "program": "our DFT code", "known_error": "In our tests on 61 crystals, our DFT code and VASP agreed within 0.05 eV on a centre and 1 point on a share nine times in ten, but another choice of orbitals often changes a share by 10 to 60% of itself, and typically moves a centre by 0.1 eV, or by 0.3 for an early metal's d and 0.7 for a metal's p."}, "notes": ["Our DFT code projects the states on free atoms' orbitals, made orthogonal by Löwdin's method, and our own script averages over energy, so counts and shares are approximate.", "A shell's centre is the mean energy of the middle 80% of its filled states, over all its element's atoms, and its marks are the means around their 10% and 90% points. Its count includes its share of the bonds, so a formally empty shell has one too.", "Energies are from the Fermi level, and states are counted down to −12 eV. A shell may have gaps between its marks, so its centre is a mean and needn't be a level. Weight in a distant band can pull a mark far out, and the centre too.", "Densities of states are of both spins, and are converged to about 5%, except beside narrow peaks and in dips. Those at the Fermi level are averaged over about 0.1 eV, so beside a steep edge they take in its tail.", "The rest of the states lies in shells that aren't named, such as most elements' outer s, or in no orbital, as between the atoms. Most metals' empty p shells aren't projected on, so their neighbours' counts and shares take in part of that weight.", "These states are calculated without spin–orbit coupling, which would split Pt 5d.", "The remaining notes are on the crystal's structure and ground state.", "r²SCAN puts the magnetic metals Cr, Fe and Co too low in energy beside many of their compounds, so one that has been made can seem unstable, most of all where that element is among its competing phases.", "r²SCAN can give a metal moments that are too large, or that the real one lacks, and can choose the wrong order."], "values": {"filled_shells": {"Co 3d": {"electrons_per_atom": 7.7, "centre_eV": -2.82, "lower_mark_eV": -5.2, "upper_mark_eV": -0.8}, "Ni 3d": {"electrons_per_atom": 8.8, "centre_eV": -2.1, "lower_mark_eV": -4.4, "upper_mark_eV": -0.7}, "Pt 5d": {"electrons_per_atom": 9.0, "centre_eV": -4.07, "lower_mark_eV": -6.0, "upper_mark_eV": -1.2}}, "states_at_the_fermi_level_per_eV_per_atom": 0.84, "mean_states_per_eV_per_atom_in_ranges_from_the_fermi_level": {"−1.5 to 0 eV": 1.41, "−0.3 to 0 eV": 0.84, "0 to 0.3 eV": 0.88, "0 to 1.5 eV": 0.9}, "shares_at_the_fermi_level_percent": {"Co 3d": 46, "Ni 3d": 32, "Pt 5d": 11, "the rest": 11}, "states_at_the_fermi_level_per_eV_per_atom_of_its_element": {"Co 3d": 0.91, "Ni 3d": 0.94, "Pt 5d": 0.33}}, "structure": {"cell": {"a": 8.149, "b": 3.624, "c": 5.823, "beta": 97.54}, "sites": [["Co", "2a", 0, 0, 0], ["Co", "4i", 0.2846, 0, 0.8641], ["Ni", "4i", 0.1477, 0, 0.4254], ["Pt", "4i", 0.4287, 0, 0.2802]], "relaxed_in": "r²SCAN", "starting_structure": "a calculated one from the Alexandria database"}, "ground_state": {"method": "r²SCAN", "program": "our DFT code", "energy_above_hull_meV_per_atom": 36, "magnetic_order": "ferromagnetic"}, "notes_on_the_results": {"notes": ["Within 1.5 eV of the Fermi level the density of states, per eV and atom and averaged over about 0.1 eV, is highest (2.16) at −1.30 eV. Within 1.5 eV of the Fermi level it is lowest (0.35) at the upper end of that range."]}, "run_times": {"this_property": ["Our DFT code, r²SCAN single point with density of states (7 atoms, 726 k-points, 4,800-point k-mesh for the density of states, spin-polarised): 92 s on 16 vCPUs (AMD EPYC)."]}}